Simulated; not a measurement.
{"formula": "Sc3Pd2Ag3", "space_group": "P-62m", "property": "Bader charges", "method": {"name": "r²SCAN, with Bader's analysis of the density", "program": "our DFT code", "known_error": "In our tests on over 100 crystals, our DFT code's and VASP's mean charges of an element differed by 0.01 e in the median, and by about 0.3 e at most, in perchlorates, where our DFT code's match a calculation with all the electrons."}, "notes": ["A Bader charge is not an oxidation state: in a salt it's usually smaller, and in an alloy it also counts how the atoms share the space.", "Our own script averages the atoms' charges, and gives any maximum of the density on a bond between two like atoms of a non-metal or metalloid to those atoms.", "Electrons between the atoms, as in an electride, count as an atom's unless the density has a maximum there."], "values": {"mean_charges_e": {"Sc": 1.61, "Pd": -1.44, "Ag": -0.65}, "mean_basin_volumes_Å3": {"Sc": 11.2, "Pd": 23.3, "Ag": 23.3}}, "structure": {"cell": {"a": 7.266, "c": 3.282}, "sites": [["Sc", "3f", 0.4141, 0, 0], ["Pd", "2d", "1/3", "2/3", 0.5], ["Ag", "3g", 0.773, 0, 0.5]], "relaxed_in": "r²SCAN", "starting_structure": "a calculated one from the Alexandria database"}, "ground_state": {"method": "r²SCAN", "program": "our DFT code", "energy_above_hull_meV_per_atom": 29, "magnetic_order": "none"}, "run_times": {"this_property": ["Our DFT code, r²SCAN single point with Bader charges (8 atoms, 735 k-points): 29 s on 4 vCPUs (AMD EPYC)."]}}